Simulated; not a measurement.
{"formula": "Rb2NaMoF6", "space_group": "Fm-3m", "property": "magnetic ordering temperature, exchange couplings and magnons", "method": {"name": "r²SCAN+U (U = 2.7 eV on Mo) fit to collinear orders' energies, with a classical Monte Carlo", "program": "The DFT code and UppASD 6.0.2", "known_error": "On oxides and fluorides with a U it was mostly too low, and came within a quarter of the measured ordering temperature for 7 of 9 in our first test but only 1 of 11 in a second, where it gave 0.1 to 2 times the measured one, and it was far too high for a ferromagnetic iodide."}, "notes": ["These values belong to the calculated collinear order, which may well not be the real one, and another order would have others.", "The couplings are from the energies of collinear orders, with the relaxed crystal held. 10 runs were made, in cells of up to 40 atoms. The k-meshes have 16 to 36 points.", "The model leaves out anisotropy, which can hold a collinear order against a small gain.", "The Curie–Weiss temperature is much rougher than an ordering temperature, and can have the wrong sign where couplings compete.", "A coupling's neighbours are the number of such pairs that an atom of its first site has, on average.", "With the same couplings, quantum spins S would have mean-field and Curie–Weiss temperatures (S + 1)/S times as large as these classical ones.", "With a U the couplings and magnons may still be too strong. Classical spins order too low, which can hide that in the temperature.", "The remaining notes are on the crystal's structure and ground state.", "The gap in r²SCAN+U may be too narrow, but a U on Mo or W can also open a gap in a crystal that is really a metal.", "r²SCAN+U can choose the wrong magnetic order, or give one to a crystal that really has none."], "caution": "Some of these results are doubtful; see the notes after them.", "structure": {"cell": {"a": 8.618}, "sites": [["Rb", "8c", 0.25, 0.25, 0.25], ["Na", "4a", 0, 0, 0], ["Mo", "4b", 0.5, 0.5, 0.5], ["F", "24e", 0.2607, 0, 0]], "relaxed_in": "r²SCAN+U (U = 2.7 eV on Mo)", "starting_structure": "a measured one from the Crystallography Open Database"}, "values": {"curie_temperature_K": null, "mean_field_temperature_K": null, "curie_weiss_temperature_K": -1.4, "model_keeps_the_order": false, "magnon_bandwidth_meV": null, "mean_spins_with_what_they_induce_μB": {"Mo": 3.0}, "chief_couplings": [{"pair": "Mo–Mo", "distance_Å": 6.09, "neighbours": 12, "J_meV": -0.03}, {"pair": "Mo–Mo", "distance_Å": 8.62, "neighbours": 6, "J_meV": 0.0}]}, "ground_state": {"method": "r²SCAN+U", "program": "dft", "energy_above_hull_meV_per_atom": 0, "magnetic_order": "ferromagnetic", "kind_of_order_is_decided_in_this_method": false}, "notes_on_the_results": {"notes": ["They are fitted to E = −Σ J e·e over pairs of unit vectors, so a positive J favours parallel spins. There are 2 couplings, out to 8.6 Å, which take in those of longer bonds. The fit misses the energies by 0.00 meV per spin, where those energies span 0.24 meV per spin. One of the orders lies 0.24 meV per spin below the calculated order.", "All of one atom's couplings add up to: Mo −0.36 meV.", "Cooled in UppASD, the model ends in a spiral or canted state, 0.24 meV per spin below this order. In that state the Mo–Mo pairs at 6.09 Å that are parallel in this order have a mean cosine of −0.33, and the Mo–Mo pairs at 8.62 Å that are parallel in this order have a mean cosine of +0.33.", "In a classical Monte Carlo (UppASD) the cooled state orders at 0.15 K, against 0.45 K in mean field. Since that state isn't the collinear order that was calculated, neither of its temperatures is given as a value. In one direction the order has next to no stiffness, so the Monte Carlo's figure depends much on the shape of the sample that was simulated, and isn't given as a value.", "The remaining notes are on the crystal's structure and ground state.", "The magnetic order is undecided, since the lowest states are too close to rank with confidence.", "The gap depends on the order: in r²SCAN+U and on the same k-points, another state, with opposed spins and no net moment, has a gap that is 0.12 eV wider."]}, "run_times": {"this_property": ["r²SCAN+U single point, 6 runs (spin-polarised): from 10 s (20 atoms, 36 k-points) to 32 s (40 atoms, 16 k-points) on 4 vCPUs (AMD EPYC), summing to 2.0 min.", "r²SCAN+U single point, 4 runs (40 atoms, 16 k-points, spin-polarised): 12 to 17 s each on 16 vCPUs (AMD EPYC), summing to 54 s.", "UppASD, classical Heisenberg Monte Carlo temperature scan with the model's ground state (1 spin and 9 couplings per cell, supercells of some thousands of spins): 15 s on 16 vCPUs (Intel Xeon).", "Together these used 26 vCPU-minutes."]}}